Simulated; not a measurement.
{"formula": "Ti2NbNi2Zn2", "space_group": "R-3m", "property": "electric field gradients and quadrupole couplings", "method": {"name": "r²SCAN", "program": "our DFT code", "known_error": "In our tests on 74 crystals, 83 quadrupole couplings of various elements lay typically 10% from the measured ones, and within 25% four times in five, though small ones can be far off."}, "notes": ["The gradients are for atoms at rest. Vzz is the tensor's principal value of largest size. A coupling is the size of eQVzz/h, for the isotope's tabulated quadrupole moment Q (Stone, IAEA, INDC(NDS)-0833, 2021).", "The gradient at Ni is less sure than the known error says. In our repeats of gradients over 0.3 × 10²¹ V/m² that passed our other checks, our DFT code's and VASP's sizes differed by over a quarter at 17 of 48 sites of Ni and 12 of 44 of Ir, against 4% of all others."], "caution": "Some of these results are doubtful; see the notes after them.", "structure": {"cell": {"a": 4.21, "c": 19.847}, "sites": [["Ti", "6c", 0, 0, 0.3977], ["Nb", "3a", 0, 0, 0], ["Ni", "6c", 0, 0, 0.2598], ["Zn", "6c", 0, 0, 0.1382]], "relaxed_in": "r²SCAN", "starting_structure": "a calculated one from the Alexandria database"}, "values": {"sites": {"Ti": {"Vzz_1e21_V_per_m2": 5.09, "asymmetry": 0.0, "isotope": "49Ti", "quadrupole_coupling_size_MHz": 30.4, "highest_NQR_line_MHz": 6.51}, "Nb": {"Vzz_1e21_V_per_m2": -6.4, "asymmetry": 0.0, "Vzz_axis": "along c (towards a neighbouring Zn)", "isotope": "93Nb", "quadrupole_coupling_size_MHz": 49.5, "highest_NQR_line_MHz": 8.25}, "Ni": {"Vzz_1e21_V_per_m2": -2.06, "asymmetry": 0.0, "isotope": "61Ni", "quadrupole_coupling_size_MHz": 8.06, "highest_NQR_line_MHz": 4.03}, "Zn": {"Vzz_1e21_V_per_m2": -4.77, "asymmetry": 0.0, "isotope": "67Zn", "quadrupole_coupling_size_MHz": 14.1, "highest_NQR_line_MHz": 4.22}}}, "ground_state": {"method": "r²SCAN", "program": "our DFT code", "energy_above_hull_meV_per_atom": 120, "magnetic_order": "none"}, "notes_on_the_results": {"notes": ["By Löwdin's projections, Nb's d orbitals hold 4.77 electrons, and dxy + dx²−y² − (dxz + dyz)/2 − dz² is +0.10, with z along the axis of Vzz. These counts move charge from anions to cations, so they compare only between sites with like neighbours, and to about 0.03 electron. A positive imbalance makes Vzz more positive, but uneven p orbitals, which aren't counted, often outweigh it.", "At Ti, Ni and Zn, a coarser mesh of k-points may change the gradient by up to a quarter, or by 0.04 × 10²¹ V/m² where it is small."]}, "run_times": {"this_property": ["Our DFT code, r²SCAN single point with electric field gradients (7 atoms, 4,000 k-points): 19 s on 16 vCPUs (AMD EPYC).", "Our DFT code, r²SCAN single point with electric field gradients (7 atoms, 2,048 k-points): 40 s on 4 vCPUs (AMD EPYC).", "Our DFT code, r²SCAN single point (7 atoms, 864 k-points): 19 s on 4 vCPUs (AMD EPYC).", "Together these used 9.0 vCPU-minutes."]}}